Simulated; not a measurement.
{"formula": "Sc2(CN2)3", "space_group": "R-3c", "property": "surface energy and band edges", "of": {"face": "(1 1 -2 0)", "termination": "CN4, with 2 C at 0.29 Å beneath it as cut"}, "method": {"name": "r²SCAN on a slab, with HSE06 for the band edges that are marked so", "program": "dft", "known_error": "In our tests on ten faces, ionisation energies were on average 0.4 eV off in HSE06 and 0.8 in r²SCAN, and up to 1.1 and 1.7 too low (MgO), and seven faces' affinities 0.3 and 0.4 eV off on average, and up to 0.9 and 1.2; the surface energy is untested."}, "notes": ["The band edges are the crystal's own, and leave out the face's states in the gap.", "The cut breaks 8.0 Sc–N (2.18 to 2.23 Å) bonds per nm², for the two new faces together.", "The slab is bare and stoichiometric. A learned potential (PET-OMat) chose its cut and starting positions, from which r²SCAN relaxed it, with its middle held. A reconstruction may have been missed.", "The remaining notes are on the crystal's structure and ground state.", "The gap in r²SCAN is typically 20 to 30% too narrow, by our tests."], "values": {"surface_energy_J_per_m2": 0.67, "ionisation_energy_eV": 7.24, "electron_affinity_eV": 3.56, "ionisation_energy_hse06_eV": 7.81, "electron_affinity_hse06_eV": 3.14, "gap_at_face_eV": 2.67, "filled_surface_states_above_valence_top_eV": 1.01, "tensile_surface_stress_averaged_over_directions_N_per_m": 0.4, "outer_atoms_move_out_from_slab_middle_A": {"C": 0.0, "N": {"least": -0.16, "greatest": -0.03}}}, "structure": {"cell": {"a": 5.958, "c": 28.96}, "sites": [["Sc", "12c", 0, 0, 0.1649], ["C", "18e", 0.3026, 0, 0.25], ["N", "36f", 0.0011, 0.4021, 0.957]], "relaxed_in": "r²SCAN", "starting_structure": "a calculated one from the Materials Project", "slab": {"atoms": 132, "thickness_A": 17.9, "surface_cell": {"a": 10.25, "b": 10.32, "gamma": 109.6}}}, "ground_state": {"method": "r²SCAN", "program": "dft", "energy_above_hull_meV_per_atom": 0, "magnetic_order": "none"}, "run_times": {"this_property": ["The learned potential PET-OMat, first guess at the structure, which DFT may not use (22 atoms): 8 s on 4 vCPUs (AMD EPYC).", "The learned potential PET-OMat, screening and relaxations of candidate slabs, 4 runs: from 2.1 min (at most 128 atoms, 1 face) to 14 min (at most 128 atoms, 12 faces) on 16 vCPUs (AMD EPYC), summing to 25 min.", "r²SCAN relaxation in a fixed cell, 6 runs (cell with vacuum): from 25 s (66 atoms, 6 k-points, 5 steps) to 96 s (132 atoms, 4 k-points, 5 steps) on 16 vCPUs (AMD EPYC), summing to 4.2 min.", "r²SCAN single point, 9 runs (cell with vacuum): from 15 s (66 atoms, 6 k-points) to 38 s (132 atoms, 4 k-points) on 16 vCPUs (AMD EPYC), summing to 3.6 min.", "r²SCAN single point, 3 runs (22 atoms): from 10 s (36 k-points) to 12 s (40 k-points) on 4 vCPUs (AMD EPYC), summing to 33 s.", "r²SCAN single point with band energies, 3 runs (cell with vacuum): from 68 s (88 atoms, 8 k-points, bands at 22 k-points) to 77 s (110 atoms, 8 k-points, bands at 18 k-points) on 16 vCPUs (AMD EPYC), summing to 3.7 min.", "r²SCAN single point with band energies, 2 runs (22 atoms, bands at 1 k-point): 6 s (25 k-points) and 6 s (36 k-points) on 4 vCPUs (AMD EPYC).", "HSE06 single point with band energies (22 atoms, 25 k-points, bands at 6 k-points): 18 s on 16 vCPUs (AMD EPYC).", "HSE06 single point, 3 runs (cell with vacuum): from 22 min (66 atoms, 6 k-points) to 76 min (88 atoms, 4 k-points) on 16 vCPUs (AMD EPYC), summing to 2.1 h.", "Together these used 44 vCPU-hours.", "These runs were for 3 cuts of its faces together."]}}